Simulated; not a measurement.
{"formula": "Mg2GeO4", "space_group": "Fddd", "property": "large polarons", "method": {"name": "r²SCAN, by Fröhlich's model and Feynman's solution of it, from the band masses, the Born charges and the vibrations at Γ", "program": "dft", "known_error": "In our tests on six simple semiconductors and halides, the electrons' coupling lay within 20% of the value that follows from measurements in five (listed by Devreese, arXiv:cond-mat/0004497) and was half of it in CuCl (whose measured phonon we took from memory), and holes, edges of d or f bands and compounds of Pb, Bi or Po weren't tested."}, "notes": ["The remaining notes are on the crystal's structure and ground state.", "The gap in r²SCAN is typically 20 to 30% too narrow, by our tests."], "caution": "Some of these results are doubtful; see the notes after them.", "structure": {"origin_choice": 2, "cell": {"a": 5.995, "b": 9.602, "c": 10.804}, "sites": [["Mg", "16f", 0.125, 0.4314, 0.125], ["Ge", "8a", 0.125, 0.125, 0.125], ["O", "32h", 0.0343, 0.2529, 0.4572]], "relaxed_in": "r²SCAN", "starting_structure": "a calculated one from the Alexandria database"}, "values": {"electron_frohlich_coupling": null, "electron_polaron_binding_meV": null, "electron_polaron_mass_m_e": null, "hole_frohlich_coupling": null, "hole_polaron_binding_meV": null, "hole_polaron_mass_m_e": null, "mean_longitudinal_polar_phonon_meV": null}, "ground_state": {"method": "r²SCAN", "program": "dft", "energy_above_hull_meV_per_atom": 127, "magnetic_order": "none"}, "notes_on_the_results": {"notes": ["A vibration at Γ is imaginary, at 52i cm⁻¹, so the crystal would distort. That vibration's kinetic energy is 77% Mg and 14% O. The model can't be solved with that vibration. ε∞, which doesn't depend on the vibrations, is 3.08.", "The remaining notes are on the crystal's structure and ground state.", "The crystal lies 127 meV per atom above another structure of this formula, a measured one (COD 9010486) in space group Fd-3m."]}, "run_times": {"this_property": ["r²SCAN DFPT Γ-point phonons, permittivity and Born charges with their ground state (14 atoms, 4×4×4 k-mesh, further k-points of its own for the field's response): 22 s on 16 vCPUs (Intel Xeon).", "r²SCAN single point with band energies, 3 runs (14 atoms, 4×4×4 k-mesh): from 7 s (bands at 1 k-point) to 15 s (bands at 56 k-points) on 4 vCPUs (Intel Xeon), summing to 30 s.", "r²SCAN single point with band energies (14 atoms, 4×4×4 k-mesh, bands at 106 k-points): 13 s on 16 vCPUs (Intel Xeon).", "Together these used 11 vCPU-minutes."]}}